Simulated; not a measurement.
{"formula": "Sr2Pd3CuSi4", "space_group": "P-4m2", "property": "Bader charges", "method": {"name": "r²SCAN, with Bader's analysis of the density", "program": "our DFT code", "known_error": "In our tests on over 100 crystals, our DFT code's and VASP's mean charges of an element differed by 0.01 e in the median, and by about 0.3 e at most, in perchlorates, where our DFT code's match a calculation with all the electrons."}, "notes": ["Sites are numbered by element in the order of the structure's list, and are given only where an element's atoms differ by 0.05 e or more.", "A Bader charge is not an oxidation state: in a salt it's usually smaller, and in an alloy it also counts how the atoms share the space.", "Our own script averages the atoms' charges, and gives any maximum of the density on a bond between two like atoms of a non-metal or metalloid to those atoms.", "Electrons between the atoms, as in an electride, count as an atom's unless the density has a maximum there."], "structure": {"cell": {"a": 4.26, "c": 10.068}, "sites": [["Sr", "2g", 0, 0.5, 0.2499], ["Pd", "1a", 0, 0, 0], ["Pd", "2g", 0, 0.5, 0.624], ["Cu", "1b", 0.5, 0.5, 0], ["Si", "1c", 0.5, 0.5, 0.5], ["Si", "1d", 0, 0, 0.5], ["Si", "2g", 0, 0.5, 0.8783]], "relaxed_in": "r²SCAN", "starting_structure": "a calculated one from the Alexandria database"}, "values": {"mean_charges_e": {"Sr": 1.38, "Pd": -1.03, "Cu": -0.22, "Si": 0.14}, "charges_of_unlike_sites_e": {"Pd1": -0.88, "Pd2": -1.11, "Si1": 0.33, "Si2": 0.32, "Si3": -0.05}, "mean_basin_volumes_Å3": {"Sr": 17.2, "Pd": 21.6, "Cu": 15.4, "Si": 17.0}}, "ground_state": {"method": "r²SCAN", "program": "our DFT code", "energy_above_hull_meV_per_atom": 47, "magnetic_order": "none"}, "run_times": {"this_property": ["Our DFT code, r²SCAN single point with Bader charges (10 atoms, 486 k-points): 37 s on 4 vCPUs (AMD EPYC)."]}}